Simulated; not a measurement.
{"film": "Ir", "face": "Ir(100)", "precursor": "Ir(EtCp)(chd)", "co_reactants": ["O2", "H2"], "abbreviations": {"EtCpH": "1-ethylcyclopentadiene, C7H10", "EtCp": "ethylcyclopentadienyl, C7H9", "chd": "1,3-cyclohexadiene, C6H8", "C6H6": "benzene, C6H6"}, "about": "A calculated cycle of thermal atomic layer deposition (ALD), in growth on one face of the film itself, so it says nothing of nucleation on another material. Its values are calculated, and use a measurement only where they say so. The precursor and the process may never have been tried, and volatility wasn't calculated. * marks an adsorbed species, (g) a gas and (s) a solid. Formulas show which atoms are joined, and no multiple bonds.", "caveat": "In rev-vdW-DF2's tests of this slab with Cl, CO and an adatom, a finer k-mesh than the energies' moved an energy of adsorption by up to 0.009 eV (0.5%), a wider cell (where the site was the same) by 0.02 eV (0.9%), and more held layers by 0.06 eV (3.3%), where the percentages are of those energies' mean size. This face is as it was cut. A real clean Ir(100) takes on a denser, nearly hexagonal top layer, which many adsorbates undo, and which wasn't calculated.", "series": ["Thermal ALD on Ir(100) with O2 and then H2, in which the metal's precursor changes", "Thermal ALD on Ir(100) from Ir(EtCp)(chd), in which the co-reactant changes", "Thermal ALD from Ir(EtCp)(chd) and O2 and then H2, in which the film or its face changes"], "conditions": "Ir(EtCp)(chd) at 10 Pa for 2 s, then O2 at 100 Pa for 10 s, then H2 at 100 Pa for 10 s, each followed by 5 s in vacuum.", "method": {"slab": "The slab was cut from the crystal at rev-vdW-DF2's lattice (a = 3.859 Å), and is 7.7 Å thick, with its lowest 60% of atoms held. In rev-vdW-DF2 its surface energy is 22% above that of the lowest face that was tried, (111).", "dft": "Plane-wave PAW DFT in our DFT code. Each adsorbed fragment and each step was calculated alone on a slab about 11 to 14 Å wide. Learned potentials proposed poses and paths, and rev-vdW-DF2 gave the structures and the adsorbates' harmonic vibrations. r²SCAN+rVV10, optB88-vdW and RPBE are single points on those. optB88-vdW is close kin to rev-vdW-DF2, so their agreement shows little. RPBE has no dispersion, and can leave a molecule unbound on those structures, which acts as a false barrier to its landing, so its kinetics means little for bulky precursors.", "network": "The steps were listed by rule: the loss of each ligand, the scissions of small fragments, chosen transfers of H and of ligands, and the ways to volatile products. A step outside that list may be faster. A metal complex or silane that any of our cycles doses is taken only in the pose in which it lands, even where a step makes it on the face. Some have a form that is lower by 0.2 to about 2 eV, so such a step can be far too slow. A larger ligand breaks down only by the one or two routes that a rough search with the learned potential PET-MAD found easiest, and takes H in one order. That choice matters: for one Ru precursor, adding other cycles' carbon fragments cut the growth 7 to 600 times, and the precursor's own deposition thousands of times.", "rates": "Harmonic transition-state theory, on the adsorbates' own modes less a saddle's lowest, with those under 50 cm⁻¹ raised to that, and ideal gases with their full entropy. There's no tunnelling, and equivalent paths count once. Diffusion and a molecule's landing in its adsorbed state are assumed to have no barrier. An atom joins or leaves a solid, with no barrier, as a bare adatom. On a flat face a lone one usually lies well above the solid, so the last ligand may leave more easily at a real step or island. A metal atom can also do so with one of the face's O, as at a kink, and in a further run with one halogen. Either can give etching, which may or may not be real. Where DFT's layers of a compound film's own elements, or of Al or Zn, gather into islands, atoms also pass straight between those and the solids, which can speed etching as well as growth, though a step's values are a lone adatom's. Other atoms first have to leave theirs.", "simulation": "Our own mean-field rate equations, with 15 sites a nm² and nothing fitted to measurements, ran from the clean face for up to 100 cycles. Residues can go on building up for thousands, so even a growth that isn't marked as still changing may later fall, or stop. By-products never return, one with a metal, Si or B but no C or H leaves no faster than its vapour pressure in that functional allows (where it isn't also a reactant, and the calculated solids and 100 Pa of O2 can make it up; RPBE's is often many powers of ten above the others', and can give false etching), and the face keeps its structure. In a cycle, residues stay on top and block the face, and a solid that their chemical potentials favour is only noted. The precursor was also run by itself, on the steps that all its cycles on this face share, and once more with its metal's carbides, nitrides, oxides and phosphides free to grow and one atomic layer of the film within reach. Any carbon of its own can also become graphite, with no barrier, in a third such run, and in no other. In those three its own O, and its N except on a nitride, are crowded as its other fragments are. No other solid has a surface of its own, so the model can miss the growth of an oxide that ends a real window. The cycles ended sooner only where they repeated exactly, or were very slow to integrate. Any others are marked as still changing if their deposit varied by over 5% plus 0.005 atoms a nm² in the last 30, unless they swing. A swing's mean can depend on the time steps. Bare foreign adatoms that are under 1e-20 a site name no solid, unless the face also holds islands of them, or bare carbon chains.", "crowding": "A fragment's binding weakens as in DFT's layers of it, or of one with the same two or more atoms other than H, and steeply beyond the densest, which a small cell can make too sharp for a large ligand. Any other, and NH3, is raised by the layer's spreading pressure times its van der Waals footprint, and if it's volatile by at most its binding. Any attraction in DFT's layers is left out, unless single atoms gather into islands. A gas with a calculated vapour pressure counts as volatile above 1e-4 Pa, a sharp switch that can itself start or stop the growth. Only this cycle's own layers lend their curves, so another cycle on this face may crowd the same fragment differently. A molecule that may lie on top of the layer takes almost no room, so one that evaporates slowly can pile up past a layer. A metal complex's saddle is raised as its reactants are, and any other by the mean of its two sides. There are no hydrogen bonds between unlike species, so NH3 and H2O are hindered too much. In 5678 of our rev-vdW-DF2 calculations of a fragment or a saddle in a layer of another, made after this rule was chosen, the mean rise was 0.52 eV, and 0.80 eV by this rule, whose mean error was 0.50 eV (77% of the rises' mean size). 40% of those layers were of O, CO, Cl or F, and 75% on pure metals. A full layer can jam, since a step's products need their whole size in it, which can give a false lack of growth. Growth can be very sensitive to those sizes: making one residue 7% smaller cut one cycle's a hundredfold, and giving fragments that differ only in H their own sizes, in place of one, moved some onsets by over 200 K, in several functionals alike. The model also assumes that H crowds only H, that bare metal atoms crowd only each other, that a co-reactant's own O, N, halogen, Si, B, Al or Zn species crowd only each other (but for O beside a halide or oxide precursor), and that all the rest crowd each other. In DFT's layers those groups do crowd each other. The assumption stands in for a real layer's defects and for reactions on top of it, so the groups' amounts can add up to more than a real face holds. One further run has a single group. Where a layer was calculated in two cells, and its lone fragment binds more strongly in the wider one than in the narrower, that gain is left out, as is any smaller repulsion."}, "checks_against_measurements": ["This model missed our pass mark against published processes (70% of each outcome right, and temperatures within 50 K, better than guessing their median and 75% in order). So did an earlier version, whose cases guided its changes. It ran at its own doses, on flat faces, and is fitted to no case, but wasn't built blind to any. Growth counted, self-limited or not, at any temperature that the paper tried, unless one foreign solid stayed favoured. The figures are rev-vdW-DF2's. Its new cases are too few for a pass. Of 6 processes that grew the metal, it grew it in 3, but all of those are just old cases with one more dose. In 6 that grew an oxide or a nitride, it grew no metal, but nothing else either. For 7 precursors, its temperatures of decomposition were a mean 219 K from the published ones (42% of the absolute temperature; +162 K with its sign), or 120 K (23%; +40 K) if their carbon can become graphite, against 85 K for guessing their median. Many of the published ones are only upper bounds, and one is disputed. On the old cases, which are no test of the changes, it grew the metal in 19 of the 24 that did (RPBE in 4, and rev-vdW-DF2 in 2 if every adsorbate crowds every other), and wrongly in 3 of the 11 that didn't. It was off by 78 K (16%; +58 K) in 18 lowest reported temperatures of growth, against 47 K for guessing, and by 267 K (50%; +255 K) in 8 of decomposition, or 126 K (24%; +37 K) with graphite, against 86 K. Temperatures outside 50 to 650 °C count as those ends, and without graphite 9 of the 15 precursors didn't decompose below 650 °C. Most of the processes that grew the metal burn the ligands of Ru, Rh or Ir, and none confirms the model's growth from a chloride, or of a silicide or an aluminide.", "The model also missed our pass mark on published processes for Co, Cu, Ni, Pt, W and four nitrides, with no silicide or aluminide among them. They were listed beforehand, but the model was then changed after runs on closely related cycles, and a few weren't calculated. In rev-vdW-DF2 it grew the metal in 13 of 15 that did (7 if every adsorbate crowds every other, and 4 in RPBE), though two of those were only a Cu precursor's own decomposition. The count stayed at 13 until more of nitrogen's steps were added, which made it 14, but that came after these results had been seen, so the gain is no test. It grew the metal in just 2 of 12 more that had been set aside as poorer tests. It grew a conducting nitride in 2 of 10 that did, and only from 450 °C. Of 28 that gave an oxide, another nitride or nothing, it wrongly grew the conductor in 11 (4 with that crowding), and nothing in 14. With O₂ or O₃ as the only co-reactant, all 12 processes of Co, Cu, Ni and W really gave oxides, but it gave the metal in 7. It was off by a mean 122 K (23% of the absolute temperature; +89 K with its sign) in 11 lowest reported temperatures of growth, most of all on the nitrides, against 79 K for guessing their median. In 11 temperatures of decomposition, many only bounds and none on Cu or Ni, it was off by 264 K (51%; +264 K), or 135 K (26%; +84 K) with graphite, against 66 K. Those figures count as 650 °C the 2 that didn't grow below that, and the 7 that didn't decompose (1 with graphite).", "Against the tabulated enthalpies of 26 whole reactions of 12 precursors (halides, carbonyls and RuO₄), for each molecule of precursor, the mean absolute error was 1.57 eV (47% of the mean size) in rev-vdW-DF2, 1.59 (47%) in r²SCAN+rVV10, 1.94 (57%) in optB88-vdW and 1.76 (52%) in RPBE. Every one was too far uphill in every method, so the methods' spread doesn't show this error. VASP repeated three of them in all but RPBE, and was a further 0.05 to 0.36 eV uphill (2% to 13% of the error). In rev-vdW-DF2, 93 differences between them of over 0.3 eV (5.1 on average) were 15% off, and 95% had the right sign. So rev-vdW-DF2 missed our pass mark (0.5 eV and 15%). For 3 that burn two precursors' ligands, the mean absolute error was 5.53 eV (8.9% of the mean size) in rev-vdW-DF2, 4.46 (7.1%) in r²SCAN+rVV10, 5.67 (9.1%) in optB88-vdW and 4.88 (7.8%) in RPBE. So rev-vdW-DF2 missed our pass mark (the same).", "Against 15 barriers of small molecules on Ru, Rh, Ir and NiAl, derived from measurements (three are those of functionals that match molecular beams, one of them RPBE), the mean absolute error was 0.41 eV (46% of the mean size) in rev-vdW-DF2, 0.50 (55%) in r²SCAN+rVV10, 0.35 (39%) in optB88-vdW and 0.16 (18%) in RPBE. On average rev-vdW-DF2 put the 7 from the gas 0.56 eV (77%) too low, the 5 splittings on the surface 0.29 eV (31%) too low and the 3 recombinations 0.28 eV (22%) too high. In rev-vdW-DF2, 29 differences between them of over 0.2 eV (0.87 on average) were 58% off, and 86% had the right sign. So rev-vdW-DF2 missed our pass mark (0.2 eV and 25%, with differences under 50% off and 85% right in sign). RPBE met it. Trends between faces are barely tested. No measured case had a halogen, a precursor or a large ligand, or was on Mo or a silicide.", "Against 9 binding energies of H, O and small molecules on Ru, Rh and Ir, derived from measurements, the mean absolute error was 0.33 eV (29% of the mean size) in rev-vdW-DF2, 0.49 (43%) in r²SCAN+rVV10, 0.33 (29%) in optB88-vdW and 0.29 (25%) in RPBE. In rev-vdW-DF2, all of them were too strong. RPBE's error is mostly that of NH₃ and two alkanes, which it binds too weakly or not at all. In rev-vdW-DF2, 7 differences between them of over 0.2 eV (0.61 on average) were 25% off, and 100% had the right sign. So rev-vdW-DF2 missed our pass mark (0.2 eV and 25%, with differences under 50% off and 85% right in sign). Trends between faces are barely tested. No measured case had a halogen, a precursor or a large ligand, or was on Mo or a compound."], "this_network": {"fragments": 143, "steps": {"with a saddle": 229, "with no saddle on their lowest proposed path": 1, "with an estimated top": 7, "dropped, since a fragment of theirs falls apart by itself": 1, "left out for want of a value": 1}, "layers": 12, "left_out": ["C2H5* → CH3* + CH2*"]}, "how_steps_are_given": "Each functional's list is the reaction energy and the barrier (electronic, in eV), and log10 of the rate constant per second at 200, 300 and 400 °C. All are for the bare face, and count from reactants that lie apart, so crowding changes them. A rate is the constant times each reactant's coverage, and a landing's is for one site at its dose's pressure. The bonds and the prefactor are rev-vdW-DF2's, and the prefactor goes with the electronic barrier at 300 °C. The lists of fastest steps rank only scissions, chosen transfers and desorption, and not additions or most other reverse steps, which may be faster.", "cycle": {"simulation": "rev-vdW-DF2's at 200 °C", "outcome": "self-limited growth", "its last cycle's balance for each Ir atom, to two figures, without traces but with side reactions, which an endless supply of gas can make huge": "Ir(EtCp)(chd)(g) + 2.1 H2(g) + 11 O2(g) → Ir(s) + 0.91 C6H6(g) + 7.5 CO2(g) + 7.8 H2O(g)", "doubt": "For its gases to leave at 200 °C, the model's crowding has to weaken their binding: C6H6's by at least 1.4 eV. On a real face they may stay, or react in another way.", "route": "One closed route along that cycle's net flows, for one unit of Ir. Others run beside it, so its net reaction needn't be the balance. On balance this route takes up no H2.", "net": {"reaction": "Ir(EtCp)(chd)(g) + 39/4 O2(g) → Ir(s) + C6H6(g) + 7 CO2(g) + 11/2 H2O(g)", "electronic energy, and free energy at 200, 300 and 400 °C with each gas at 1 bar, in eV": {"rev-vdW-DF2": [-41.24, -42.82, -43.19, -43.56], "r²SCAN+rVV10": [-40.79, -42.37, -42.74, -43.11], "optB88-vdW": [-41.32, -42.9, -43.26, -43.64], "RPBE": [-40.78, -42.35, -42.72, -43.09]}, "agreement": "The functionals agree on the sign at 300 °C, where they differ by up to 0.54 eV, or 1% of its mean size.", "by_other_methods": {"about": "Enthalpy at 298 K, partly from measurement. The gases and the solid's free atoms are in each method, in Gaussians, with rev-vdW-DF2's vibrations. The atoms condense by their elements' measured enthalpies of sublimation (CRC Handbook, 2000), and a compound forms from its elements in rev-vdW-DF2. It has no spin–orbit coupling, whose lowering of a heavy atom would put deposition further downhill. No rate or simulation uses it. Against the tabulated enthalpies of 12 reductions of gaseous halides and oxides by H₂, the mean absolute error was 0.46 eV (20% of the mean size) in ωB97M-V, 0.55 (23%) in ωB97M(2) and 0.35 (15%) in CCSD(T). So ωB97M-V missed our pass mark (0.5 eV and 15%). On the 26 reactions by which the slabs' methods were checked, the mean absolute error was 0.72 eV (21% of the mean size) in ωB97M-V, 0.85 (25%) in ωB97M(2) and 0.32 (9.4%) in CCSD(T). On the 3 that burn ligands, the mean absolute error was 1.68 eV (2.7% of the mean size) in ωB97M-V, 1.68 (2.7%) in ωB97M(2) and 0.32 (2.1%) in CCSD(T) (on the 1 that gave a value). No scored case had Rh or Ir.", "enthalpy_at_25_°C_eV": {"CCSD(T)": -43.1, "ωB97M-V": -42.55, "ωB97M(2)": -41.9}}}, "doses": [{"dose": "Ir(EtCp)(chd)", "sum": "Ir(EtCp)(chd)(g) → Ir(s) + C6H6(g) + CHCCHCHC* + 1/2 CCHCHC* + 7/2 H2(g)", "steps": [{"step": "Ir(EtCp)(chd)(g) → Ir(EtCp)(chd)*", "rev-vdW-DF2": [-1.62, 0.0, 3.6, 3.6, 3.5], "r²SCAN+rVV10": [-1.98, 0.0, 3.6, 3.6, 3.5], "optB88-vdW": [-1.7, 0.0, 3.6, 3.6, 3.5], "RPBE": [0.07, 0.07, -2.3, -2.0, -1.8]}, {"step": "Ir(EtCp)(chd)* → Ir(chd)* + (EtCp)*", "note": "Its top isn't a converged saddle, but is held where a learned potential's was.", "rev-vdW-DF2": [-4.15, 11.4, 11.6, 11.7], "r²SCAN+rVV10": [-4.49, 0.1, 12.1, 12.1, 12.2], "optB88-vdW": [-4.03, 0.26, 10.4, 10.7, 11.0], "RPBE": [-3.46, 0.49, 8.0, 8.7, 9.3], "log10_prefactor": 13.0}, {"step": "Ir(chd)* → Ir(cyclo[CH2CHCHCHCHCH])* + H*", "rev-vdW-DF2": [-0.42, 0.44, 8.8, 9.3, 9.6], "r²SCAN+rVV10": [-0.53, 0.36, 9.7, 10.0, 10.2], "optB88-vdW": [-0.35, 0.57, 7.5, 8.2, 8.7], "RPBE": [-0.26, 1.09, 1.8, 3.5, 4.7], "bonds_at_the_saddle": "C–H 1.59 Å", "log10_prefactor": 13.1}, {"step": "(EtCp)* → cyclo[C(CH2CH2)CHCHCHCH]* + H*", "rev-vdW-DF2": [-0.48, 0.44, 8.6, 9.1, 9.6], "r²SCAN+rVV10": [-0.63, 0.37, 9.4, 9.8, 10.1], "optB88-vdW": [-0.4, 0.55, 7.5, 8.2, 8.8], "RPBE": [-0.1, 0.78, 5.0, 6.2, 7.0], "bonds_at_the_saddle": "C–H 1.44 Å", "log10_prefactor": 13.0}, {"step": "cyclo[C(CH2CH2)CHCHCHCH]* → cyclo[C(CH2CH)CHCHCHCH]* + H*", "rev-vdW-DF2": [-0.5, 0.14, 12.5, 12.6, 12.6], "r²SCAN+rVV10": [-0.61, 0.08, 13.0, 13.1, 13.0], "optB88-vdW": [-0.41, 0.22, 11.6, 11.8, 12.0], "RPBE": [-0.41, 0.21, 11.7, 11.9, 12.1], "bonds_at_the_saddle": "C–H 1.50 Å", "log10_prefactor": 13.8}, {"step": "Ir(cyclo[CH2CHCHCHCHCH])* → Ir* + cyclo[CH2CHCHCHCHCH]*", "rev-vdW-DF2": [-0.63, 5.5, 6.6, 7.4], "r²SCAN+rVV10": [-0.69, 0.57, 6.7, 7.5, 8.2], "optB88-vdW": [-0.6, 0.75, 4.7, 5.9, 6.8], "RPBE": [0.01, 1.45, -2.8, -0.2, 1.5], "bonds_at_the_saddle": "Ir–C 3.10 Å", "log10_prefactor": 12.5}, {"step": "cyclo[C(CH2CH)CHCHCHCH]* → cyclo[C(CH2C)CHCHCHCH]* + H*", "rev-vdW-DF2": [-0.14, 7.3, 8.3, 9.1], "r²SCAN+rVV10": [-0.25, 0.63, 7.6, 8.6, 9.3], "optB88-vdW": [-0.1, 0.72, 6.7, 7.8, 8.7], "RPBE": [-0.1, 0.71, 6.8, 7.9, 8.7], "bonds_at_the_saddle": "C–H 1.41 Å", "log10_prefactor": 14.1}, {"step": "cyclo[C(CH2C)CHCHCHCH]* → CHCHCHCHCCH2C*", "rev-vdW-DF2": [0.38, 1.09, 1.7, 3.7, 5.1], "r²SCAN+rVV10": [0.2, 1.07, 1.9, 3.9, 5.2], "optB88-vdW": [0.49, 1.14, 1.2, 3.2, 4.7], "RPBE": [0.51, 1.13, 1.3, 3.3, 4.7], "bonds_at_the_saddle": "C–C 1.97 Å", "log10_prefactor": 13.3}, {"step": "cyclo[CH2CHCHCHCHCH]* → C6H6* + H*", "rev-vdW-DF2": [0.59, 7.9, 8.9, 9.6], "r²SCAN+rVV10": [-0.79, 0.56, 8.3, 9.2, 9.8], "optB88-vdW": [-0.61, 7.1, 8.2, 9.0], "RPBE": [-0.57, 0.66, 7.2, 8.3, 9.0], "bonds_at_the_saddle": "C–H 1.33 Å", "log10_prefactor": 14.1}, {"step": "CHCHCHCHCCH2C* → CHCCHCHCCH2C* + H*", "rev-vdW-DF2": [0.13, 11.7, 11.9, 12.1], "r²SCAN+rVV10": [-0.7, 11.3, 11.6, 11.7], "optB88-vdW": [-0.69, 0.12, 11.7, 11.9, 12.1], "RPBE": [-0.7, 0.09, 12.1, 12.2, 12.3], "bonds_at_the_saddle": "C–H 1.35 Å", "log10_prefactor": 13.0}, {"step": "CHCCHCHCCH2C* → CHCCHCHC* + CH2C*", "rev-vdW-DF2": [0.19, 1.16, 2.2, 4.3, 5.7], "r²SCAN+rVV10": [0.15, 1.24, 1.4, 3.6, 5.2], "optB88-vdW": [0.26, 1.11, 2.8, 4.7, 6.1], "RPBE": [0.14, 1.1, 2.9, 4.8, 6.2], "bonds_at_the_saddle": "C–C 2.50 Å", "log10_prefactor": 14.5}, {"step": "C6H6* → C6H6(g)", "rev-vdW-DF2": [3.11, 3.11, -15.5, -9.8, -5.8], "r²SCAN+rVV10": [3.58, 3.58, -20.5, -13.9, -9.3], "optB88-vdW": [2.9, 2.9, -13.3, -8.0, -4.3], "RPBE": [1.42, 1.42, 2.5, 5.0, 6.8], "log10_prefactor": 17.5}, {"step": "CH2C* → CHC* + H*", "rev-vdW-DF2": [-0.34, 0.41, 9.7, 10.2, 10.6], "r²SCAN+rVV10": [-0.43, 0.37, 10.1, 10.6, 10.9], "optB88-vdW": [-0.3, 0.44, 9.3, 9.9, 10.4], "RPBE": [-0.23, 0.5, 8.7, 9.5, 10.0], "bonds_at_the_saddle": "C–H 1.44 Å", "log10_prefactor": 13.8}, {"step": "2 CHC* → CCHCHC*", "times": "1/2", "rev-vdW-DF2": [0.29, 1.6, -4.2, -1.2, 0.9], "r²SCAN+rVV10": [0.35, 1.71, -5.4, -2.2, 0.0], "optB88-vdW": [0.3, 1.59, -4.2, -1.2, 0.9], "RPBE": [0.27, 1.64, -4.6, -1.6, 0.6], "bonds_at_the_saddle": "C–C 2.00 Å", "log10_prefactor": 12.8}, {"step": "2 H* → H2*, with no saddle by assumption", "times": "7/2", "note": "Many starts of H2* fell apart as they relaxed on the learned potential PET-MAD, so the simulation lets it split and rejoin with no saddle, beside any path that has one. DFT didn't test that.", "reaction_energy_eV": {"rev-vdW-DF2": 1.24, "r²SCAN+rVV10": 1.51, "optB88-vdW": 1.13, "RPBE": 1.04}}, {"step": "H2* → H2(g)", "times": "7/2", "rev-vdW-DF2": [0.05, 0.05, 11.7, 11.6, 11.6], "r²SCAN+rVV10": [0.07, 0.07, 11.5, 11.5, 11.4], "optB88-vdW": [0.06, 0.06, 11.5, 11.5, 11.5], "RPBE": [-0.03, 0.0, 12.6, 12.3, 12.2], "log10_prefactor": 12.1}, {"step": "Ir* → Ir(s)", "reaction_energy_eV": {"rev-vdW-DF2": -0.85, "r²SCAN+rVV10": -0.91, "optB88-vdW": -0.74, "RPBE": -0.7}}]}, {"dose": "O2", "sum": "CHCCHCHC* + 1/2 CCHCHC* + 39/4 O2(g) → 7 CO2(g) + 2 H2O(g) + 7/2 O*", "steps": [{"step": "O2(g) → O2*", "times": "39/4", "rev-vdW-DF2": [-2.0, 0.0, 5.2, 5.1, 5.1], "r²SCAN+rVV10": [-1.94, 0.0, 5.2, 5.1, 5.1], "optB88-vdW": [-2.02, 0.0, 5.2, 5.1, 5.1], "RPBE": [-1.32, 0.0, 5.2, 5.1, 5.1]}, {"step": "O2* → 2 O*, with no saddle by assumption", "times": "39/4", "note": "Many starts of O2* fell apart as they relaxed on the learned potential PET-MAD, so the simulation lets it split and rejoin with no saddle, beside any path that has one. DFT didn't test that.", "reaction_energy_eV": {"rev-vdW-DF2": -2.23, "r²SCAN+rVV10": -2.42, "optB88-vdW": -2.26, "RPBE": -2.06}}, {"step": "CHCCHCHC* + O* → CHCCHCHCO*", "rev-vdW-DF2": [-0.11, 0.68, 5.8, 7.1, 8.0], "r²SCAN+rVV10": [0.01, 0.82, 4.3, 5.8, 6.9], "optB88-vdW": [-0.13, 0.6, 6.6, 7.8, 8.5], "RPBE": [-0.33, 0.59, 6.8, 7.9, 8.6], "bonds_at_the_saddle": "C–O 2.02 Å", "log10_prefactor": 13.0}, {"step": "CHCCHCHCO* → CHCHCCH* + CO*", "rev-vdW-DF2": [-0.88, 0.35, 9.8, 10.4, 10.8], "r²SCAN+rVV10": [-1.03, 0.3, 10.4, 10.9, 11.2], "optB88-vdW": [-0.89, 0.37, 9.5, 10.2, 10.7], "RPBE": [-0.98, 0.34, 9.9, 10.5, 10.9], "bonds_at_the_saddle": "C–C 1.73 Å", "log10_prefactor": 13.5}, {"step": "CHCHCCH* + O* → CHCHCCHO*", "rev-vdW-DF2": [0.0, 1.12, 1.0, 3.1, 4.6], "r²SCAN+rVV10": [-0.09, 1.17, 0.5, 2.7, 4.3], "optB88-vdW": [-0.01, 1.08, 1.5, 3.5, 5.0], "RPBE": [0.04, 1.14, 0.9, 3.0, 4.5], "bonds_at_the_saddle": "C–O 2.17 Å", "log10_prefactor": 13.0}, {"step": "CHCHCCHO* → CHCHCCO* + H*", "rev-vdW-DF2": [0.07, 0.73, 8.1, 9.2, 10.0], "r²SCAN+rVV10": [0.16, 0.89, 6.4, 7.8, 8.8], "optB88-vdW": [0.1, 0.74, 8.0, 9.1, 9.9], "RPBE": [-0.14, 0.48, 10.8, 11.5, 11.9], "bonds_at_the_saddle": "C–H 1.58 Å", "log10_prefactor": 15.6}, {"step": "CHCHCCO* → CHCHC* + CO*", "rev-vdW-DF2": [-0.62, 0.45, 8.8, 9.7, 10.2], "r²SCAN+rVV10": [-0.75, 0.41, 9.2, 10.0, 10.5], "optB88-vdW": [-0.68, 0.44, 9.0, 9.8, 10.3], "RPBE": [-0.78, 0.45, 8.9, 9.7, 10.2], "bonds_at_the_saddle": "C–C 1.94 Å", "log10_prefactor": 13.6}, {"step": "CCHCHC* + O* → CCHCHCO*", "times": "1/2", "rev-vdW-DF2": [-0.09, 1.01, 1.8, 3.6, 4.9], "r²SCAN+rVV10": [0.03, 1.08, 1.0, 3.0, 4.4], "optB88-vdW": [-0.21, 0.92, 2.7, 4.4, 5.6], "RPBE": [-0.31, 1.05, 1.4, 3.3, 4.7], "bonds_at_the_saddle": "C–O 2.13 Å", "log10_prefactor": 12.5}, {"step": "CCHCHCO* → CHCHC* + CO*", "times": "1/2", "rev-vdW-DF2": [-0.69, 0.79, 5.3, 6.8, 7.8], "r²SCAN+rVV10": [-0.83, 0.75, 5.7, 7.1, 8.0], "optB88-vdW": [-0.7, 0.82, 5.0, 6.5, 7.5], "RPBE": [-0.8, 0.77, 5.5, 6.9, 7.9], "bonds_at_the_saddle": "C–C 1.65 Å", "log10_prefactor": 13.7}, {"step": "CHCHC* + O* → CHCHCO*", "times": "3/2", "rev-vdW-DF2": [-0.12, 0.76, 4.9, 6.2, 7.2], "r²SCAN+rVV10": [-0.05, 0.88, 3.6, 5.2, 6.3], "optB88-vdW": [-0.09, 0.78, 4.6, 6.0, 7.0], "RPBE": [-0.29, 0.82, 4.2, 5.7, 6.8], "bonds_at_the_saddle": "C–O 2.00 Å", "log10_prefactor": 12.9}, {"step": "CHCHCO* → C2H2* + CO*", "times": "3/2", "rev-vdW-DF2": [-1.49, 0.05, 12.3, 12.4, 12.5], "r²SCAN+rVV10": [-1.59, 0.04, 12.5, 12.6, 12.6], "optB88-vdW": [-1.53, 0.07, 12.2, 12.3, 12.3], "RPBE": [-1.63, 0.05, 12.3, 12.4, 12.5], "bonds_at_the_saddle": "C–C 1.70 Å", "log10_prefactor": 12.9}, {"step": "C2H2* + O* → CHCHO*", "times": "3/2", "rev-vdW-DF2": [0.42, 1.32, -1.3, 1.1, 2.9], "r²SCAN+rVV10": [0.38, 1.36, -1.8, 0.8, 2.6], "optB88-vdW": [0.41, 1.33, -1.4, 1.1, 2.8], "RPBE": [0.44, 1.35, -1.7, 0.8, 2.6], "bonds_at_the_saddle": "C–O 1.91 Å", "log10_prefactor": 12.7}, {"step": "CHCHO* → HCO* + CH*", "times": "3/2", "rev-vdW-DF2": [-0.62, 1.0, 3.1, 4.8, 6.1], "r²SCAN+rVV10": [1.11, 1.9, 3.9, 5.3], "optB88-vdW": [-0.52, 1.01, 3.0, 4.8, 6.1], "RPBE": [-0.6, 0.88, 4.4, 5.9, 7.0], "bonds_at_the_saddle": "C–C 1.88 Å", "log10_prefactor": 13.7}, {"step": "HCO* → CO* + H*", "times": "3", "rev-vdW-DF2": [-0.87, 0.71, 7.1, 8.4, 9.3], "r²SCAN+rVV10": [-0.95, 0.84, 5.7, 7.2, 8.3], "optB88-vdW": [-0.91, 0.65, 7.7, 8.9, 9.7], "RPBE": [-1.19, 0.41, 10.3, 11.0, 11.5], "bonds_at_the_saddle": "C–H 1.17 Å", "log10_prefactor": 14.6}, {"step": "CO* + O* → CO2*", "times": "7", "rev-vdW-DF2": [0.86, 0.95, 2.3, 4.0, 5.2], "r²SCAN+rVV10": [0.84, 1.04, 1.4, 3.3, 4.6], "optB88-vdW": [0.95, 1.0, 1.4, 3.2, 4.5], "RPBE": [1.14, 1.14, -0.6, 1.6, 3.1], "bonds_at_the_saddle": "C–O 1.71 Å", "log10_prefactor": 12.4}, {"step": "CO2* → CO2(g)", "times": "7", "rev-vdW-DF2": [0.3, 0.3, 13.0, 13.1, 13.1], "r²SCAN+rVV10": [0.59, 0.59, 10.5, 11.6, 12.3], "optB88-vdW": [0.24, 0.24, 13.0, 13.1, 13.1], "RPBE": [-0.64, 0.0, 13.0, 13.1, 13.1], "log10_prefactor": 15.7}, {"step": "CH* + O* → HCO*", "times": "3/2", "rev-vdW-DF2": [0.26, 0.91, 2.9, 4.6, 5.8], "r²SCAN+rVV10": [0.32, 1.0, 1.9, 3.8, 5.1], "optB88-vdW": [0.23, 0.84, 3.7, 5.2, 6.3], "RPBE": [0.28, 0.93, 2.7, 4.4, 5.7], "bonds_at_the_saddle": "C–O 1.99 Å", "log10_prefactor": 12.6}, {"step": "H* + O* → OH*", "times": "4", "rev-vdW-DF2": [-0.02, 0.82, 5.0, 6.5, 7.5], "r²SCAN+rVV10": [-0.02, 0.93, 3.8, 5.5, 6.7], "optB88-vdW": [-0.04, 0.86, 4.6, 6.1, 7.2], "RPBE": [-0.07, 0.84, 4.8, 6.2, 7.3], "bonds_at_the_saddle": "O–H 1.40 Å", "log10_prefactor": 13.6}, {"step": "2 OH* → H2O* + O*", "times": "2", "rev-vdW-DF2": [0.47, 0.47, 9.8, 10.8, 11.4], "r²SCAN+rVV10": [0.59, 0.59, 8.5, 9.7, 10.6], "optB88-vdW": [0.47, 0.47, 9.8, 10.8, 11.3], "RPBE": [0.35, 0.35, 10.9, 11.2, 11.5], "bonds_at_the_saddle": "O–H 1.22 Å, H–O 1.22 Å", "log10_prefactor": 14.9}, {"step": "H2O* → H2O(g)", "times": "2", "rev-vdW-DF2": [0.56, 0.56, 9.5, 10.3, 10.9], "r²SCAN+rVV10": [0.72, 0.72, 7.8, 9.0, 9.7], "optB88-vdW": [0.56, 0.56, 9.5, 10.3, 10.9], "RPBE": [0.14, 0.14, 13.0, 13.1, 13.1], "log10_prefactor": 15.3}]}, {"dose": "H2", "sum": "7/2 H2(g) + 7/2 O* → 7/2 H2O(g)", "steps": [{"step": "H2(g) → H2*", "times": "7/2", "rev-vdW-DF2": [-0.05, 0.0, 5.8, 5.7, 5.7], "r²SCAN+rVV10": [-0.07, 0.0, 5.8, 5.7, 5.7], "optB88-vdW": [-0.06, 0.0, 5.8, 5.7, 5.7], "RPBE": [0.03, 0.03, 5.8, 5.7, 5.7]}, {"step": "H2* → 2 H*, with no saddle by assumption", "times": "7/2", "note": "Many starts of H2* fell apart as they relaxed on the learned potential PET-MAD, so the simulation lets it split and rejoin with no saddle, beside any path that has one. DFT didn't test that.", "reaction_energy_eV": {"rev-vdW-DF2": -1.24, "r²SCAN+rVV10": -1.51, "optB88-vdW": -1.13, "RPBE": -1.04}}, {"step": "H* + O* → OH*", "times": "7", "values": "as above"}, {"step": "2 OH* → H2O* + O*", "times": "7/2", "values": "as above"}, {"step": "H2O* → H2O(g)", "times": "7/2", "values": "as above"}]}]}, "competing_reactions": {"fastest_steps_of_each_reactant_and_ligand": {"Ir(EtCp)(chd)*": [{"step": "Ir(EtCp)(chd)* → Ir(chd)* + (EtCp)*", "values": "as above"}, {"step": "Ir(EtCp)(chd)* + H* → Ir(chd)* + EtCpH*", "note": "Its top isn't a converged saddle, but is held where a learned potential's was.", "rev-vdW-DF2": [-3.43, 0.13, 11.3, 11.4, 11.4], "r²SCAN+rVV10": [-3.65, 0.02, 12.4, 12.3, 12.2], "optB88-vdW": [-3.37, 0.25, 10.0, 10.3, 10.5], "RPBE": [-2.7, 0.52, 7.2, 7.9, 8.5], "log10_prefactor": 12.5}, {"step": "Ir(EtCp)(chd)* + O* → Ir(chd)* + cyclo[C(CH2CH3)(O)CHCHCHCH]*", "note": "Its top is the highest of several saddles.", "rev-vdW-DF2": [-3.45, 0.35, 9.1, 9.6, 10.0], "r²SCAN+rVV10": [-3.81, 0.28, 9.9, 10.3, 10.6], "optB88-vdW": [-3.34, 0.45, 8.1, 8.8, 9.3], "RPBE": [-2.74, 5.8, 6.9, 7.7], "bonds_at_the_saddle": "Ir–C 2.20 Å, C–O 4.00 Å", "log10_prefactor": 12.7}, {"step": "Ir(EtCp)(chd)* → Ir(EtCp)(chd)(g)", "rev-vdW-DF2": [1.62, 1.62, 0.9, 3.8, 5.8], "r²SCAN+rVV10": [1.98, 1.98, -2.9, 0.7, 3.2], "optB88-vdW": [1.7, 1.7, 0.1, 3.1, 5.2], "RPBE": [-0.07, 0.0, 13.0, 13.1, 13.1], "log10_prefactor": 18.1}], "O2*": [{"step": "O2* → 2 O*", "rev-vdW-DF2": [-2.23, 0.08, 12.4, 12.5, 12.6], "r²SCAN+rVV10": [-2.42, 0.14, 11.7, 11.9, 12.1], "optB88-vdW": [-2.26, 0.06, 12.6, 12.7, 12.8], "RPBE": [-2.06, 0.08, 12.3, 12.5, 12.6], "bonds_at_the_saddle": "O–O 1.61 Å", "log10_prefactor": 13.2}, {"step": "O2* → O2(g)", "rev-vdW-DF2": [2.0, 2.0, -4.0, -0.4, 2.1], "r²SCAN+rVV10": [1.94, 1.94, -3.5, 0.0, 2.5], "optB88-vdW": [2.02, 2.02, -4.3, -0.6, 1.9], "RPBE": [1.32, 1.32, 3.2, 5.5, 7.1], "log10_prefactor": 17.1}], "H2*": [{"step": "H2* → 2 H*, with no saddle by assumption", "values": "as above"}, {"step": "H2* → H2(g)", "values": "as above"}], "(EtCp)*": [{"step": "(EtCp)* → cyclo[C(CH2CH2)CHCHCHCH]* + H*", "values": "as above"}, {"step": "(EtCp)* + O* → cyclo[C(CH2CH2)CHCHCHCH]* + OH*", "rev-vdW-DF2": [-0.51, 0.9, 3.7, 5.1, 6.1], "r²SCAN+rVV10": [-0.65, 0.86, 4.1, 5.4, 6.3], "optB88-vdW": [-0.43, 1.01, 2.5, 4.1, 5.2], "RPBE": [1.31, -0.6, 1.5, 3.0], "bonds_at_the_saddle": "C–H 1.37 Å, H–O 1.34 Å", "log10_prefactor": 13.0}], "chd*": [{"step": "chd* → cyclo[CH2CHCHCHCHCH]* + H*", "rev-vdW-DF2": [-0.93, 0.12, 12.5, 12.6, 12.6], "r²SCAN+rVV10": [-1.1, 0.04, 13.0, 13.1, 13.1], "optB88-vdW": [-0.86, 0.19, 11.8, 12.0, 12.1], "RPBE": [-0.76, 0.24, 11.3, 11.6, 11.8], "bonds_at_the_saddle": "C–H 1.39 Å", "log10_prefactor": 13.7}, {"step": "chd* → chd(g)", "rev-vdW-DF2": [2.98, 2.98, -13.1, -7.6, -3.8], "r²SCAN+rVV10": [3.4, 3.4, -17.4, -11.2, -6.8], "optB88-vdW": [2.84, 2.84, -11.6, -6.3, -2.7], "RPBE": [1.36, 1.36, 4.2, 6.7, 8.4], "log10_prefactor": 18.7}]}, "the_precursor_alone": {"about": "One dose and purge of the precursor on the clean face at 400 °C, in rev-vdW-DF2's simulation.", "gases_given_off_less_taken_up_per_nm2": {"H2(g)": 7.9, "Ir(EtCp)(chd)(g)": -1.4, "C6H6(g)": 0.34}, "left_on_each_nm2": {"CCCHCHCC*": 2.2, "CHCCHCHC*": 0.52, "C*": 0.23, "CCHCHC*": 0.057}, "one_of_its_routes": "Ir(EtCp)(chd)(g) → Ir(s) + C6H6(g) + 1/3 CCCHCHCC* + CHCCHCHC* + 11/3 H2(g)", "steps": [{"step": "Ir(EtCp)(chd)(g) → Ir(EtCp)(chd)*", "values": "as above"}, {"step": "Ir(EtCp)(chd)* → Ir(chd)* + (EtCp)*", "values": "as above"}, {"step": "Ir(chd)* → Ir(cyclo[CH2CHCHCHCHCH])* + H*", "values": "as above"}, {"step": "(EtCp)* → cyclo[C(CH2CH2)CHCHCHCH]* + H*", "values": "as above"}, {"step": "cyclo[C(CH2CH2)CHCHCHCH]* → cyclo[C(CH2CH)CHCHCHCH]* + H*", "values": "as above"}, {"step": "Ir(cyclo[CH2CHCHCHCHCH])* → Ir* + cyclo[CH2CHCHCHCHCH]*", "values": "as above"}, {"step": "cyclo[C(CH2CH)CHCHCHCH]* → cyclo[C(CH2C)CHCHCHCH]* + H*", "values": "as above"}, {"step": "cyclo[C(CH2C)CHCHCHCH]* → CHCHCHCHCCH2C*", "values": "as above"}, {"step": "cyclo[CH2CHCHCHCHCH]* → C6H6* + H*", "values": "as above"}, {"step": "CHCHCHCHCCH2C* → CHCCHCHCCH2C* + H*", "values": "as above"}, {"step": "CHCCHCHCCH2C* → CHCCHCHC* + CH2C*", "values": "as above"}, {"step": "C6H6* → C6H6(g)", "values": "as above"}, {"step": "CH2C* → CHC* + H*", "values": "as above"}, {"step": "CHC* → CH* + C*", "times": "1/3", "rev-vdW-DF2": [-0.58, 1.35, -0.8, 1.6, 3.3], "r²SCAN+rVV10": [-0.71, 1.35, -0.9, 1.6, 3.3], "optB88-vdW": [-0.47, 1.4, -1.4, 1.1, 2.9], "RPBE": [-0.56, 1.35, -0.8, 1.6, 3.3], "bonds_at_the_saddle": "C–C 1.95 Å", "log10_prefactor": 13.5}, {"step": "2 CHC* → CCHCHC*", "times": "1/3", "values": "as above"}, {"step": "CH* → C* + H*", "times": "1/3", "rev-vdW-DF2": [0.09, 1.03, 3.5, 5.2, 6.5], "r²SCAN+rVV10": [0.01, 1.06, 3.3, 5.0, 6.3], "optB88-vdW": [0.13, 1.09, 2.9, 4.8, 6.1], "RPBE": [0.14, 1.08, 3.0, 4.8, 6.1], "bonds_at_the_saddle": "C–H 1.46 Å", "log10_prefactor": 14.3}, {"step": "CCHCHC* + C* → CCHCHCC*", "times": "1/3", "rev-vdW-DF2": [0.43, 1.81, -6.1, -2.7, -0.4], "r²SCAN+rVV10": [0.5, 2.0, -8.0, -4.4, -1.7], "optB88-vdW": [0.3, 1.79, -5.9, -2.6, -0.2], "RPBE": [0.45, 1.8, -5.9, -2.6, -0.3], "bonds_at_the_saddle": "C–C 1.87 Å", "log10_prefactor": 13.2}, {"step": "CCHCHCC* + C* → CCCHCHCC*", "times": "1/3", "rev-vdW-DF2": [0.0, 1.39, -1.9, 0.7, 2.5], "r²SCAN+rVV10": [0.08, 1.5, -3.1, -0.3, 1.7], "optB88-vdW": [0.0, 1.34, -1.3, 1.2, 2.9], "RPBE": [0.02, 1.42, -2.1, 0.5, 2.3], "bonds_at_the_saddle": "C–C 2.22 Å", "log10_prefactor": 12.9}, {"step": "2 H* → H2*, with no saddle by assumption", "times": "11/3", "values": "as above"}, {"step": "H2* → H2(g)", "times": "11/3", "values": "as above"}, {"step": "Ir* → Ir(s)", "values": "as above"}]}, "by_thermodynamics": {"about": "Each reactant's most favourable overall reaction by itself or with the film, whatever its rate, among the calculated solids and this network's gases, by rev-vdW-DF2's free energy at 300 °C.", "Ir(EtCp)(chd)": {"reaction": "Ir(EtCp)(chd)(g) → Ir(s) + 35/4 C(s) + 17/4 CH4(g)", "electronic energy, and free energy at 200, 300 and 400 °C with each gas at 1 bar, in eV": {"rev-vdW-DF2": [-5.58, -7.75, -8.15, -8.54], "r²SCAN+rVV10": [-5.75, -7.93, -8.33, -8.71], "optB88-vdW": [-5.77, -7.94, -8.34, -8.73], "RPBE": [-4.66, -6.84, -7.24, -7.62]}, "agreement": "The functionals agree on the sign at 300 °C, where they differ by up to 1.10 eV, or 14% of its mean size."}, "O2": {"reaction": "Ir(s) + O2(g) → IrO2(s)", "electronic energy, and free energy at 200, 300 and 400 °C with each gas at 1 bar, in eV": {"rev-vdW-DF2": [-2.81, -1.81, -1.61, -1.41], "r²SCAN+rVV10": [-2.98, -1.98, -1.78, -1.58], "optB88-vdW": [-3.06, -2.06, -1.87, -1.67], "RPBE": [-1.8, -0.8, -0.61, -0.41]}, "agreement": "The functionals agree on the sign at 300 °C, where they differ by up to 1.26 eV, or 86% of its mean size."}, "H2": "none"}, "decomposition_in_the_gas": {"method": "Single points in Gaussian bases in our DFT code, on PBE0-D3(BJ) structures, for the single steps that a search with the learned potential OrbMol-v2 found likeliest. Saddles have transition-state theory's rates, and bonds that break without one a ceiling, from rejoining at every collision. The rates are for 10 Pa of the vapour in 100 Pa of N2, and are forward ones alone, so less is lost where the products rejoin. Surfaces, chains and routes of several steps aren't counted, and can be far faster. Against 5 measured rates of silanes' and aluminium alkyls' eliminations at high pressure, the rates were off by a mean factor of 18.1 in ωB97M-V, 19.8 in PBE0-D3(BJ) and 86.0 in r²SCAN-D4. As free-energy barriers, in ωB97M-V, 8 differences between them of over 0.2 eV (0.68 on average) were 29% off, and 100% had the right sign. So ωB97M-V missed our pass mark (tenfold, with differences under 50% off and 85% right in sign). No transition metal's rate was checked, nor the slowing at low pressure. These rates aren't in the simulation.", "Ir(EtCp)(chd)": {"fastest_at_400_°C": "Ir(EtCp)(chd) → Ir(cyclo[C(CH2)CHCHCHCH])(chd) + CH3", "doubts": ["A cyclic diene can pass its hydrogens to the metal and on to another ligand, or lose them as H2, in several steps, which the total lacks."], "log10 of a ceiling on the calculated channels' forward rate per second at 200, 300 and 400 °C": {"ωB97M-V": [-18.8, -12.1, -7.4], "PBE0-D3(BJ)": [-17.1, -10.7, -6.2], "r²SCAN-D4": [-13.6, -7.8, -3.8], "ωB97M(2)": [-19.1, -12.3, -7.6], "CCSD(T)": [-18.1, -11.6, -7.0]}}, "O2": {"fastest_at_400_°C": "O2 → 2 O", "log10 of a ceiling on the calculated channels' forward rate per second at 200, 300 and 400 °C": {"ωB97M-V": [-48.3, -38.7, -32.0], "PBE0-D3(BJ)": [-49.1, -39.4, -32.5], "r²SCAN-D4": [-51.4, -41.2, -34.1], "ωB97M(2)": [-47.9, -38.4, -31.7], "CCSD(T)": [-45.8, -36.6, -30.2]}}, "H2": {"fastest_at_400_°C": "H2 → 2 H", "log10 of a ceiling on the calculated channels' forward rate per second at 200, 300 and 400 °C": {"ωB97M-V": [-39.8, -31.6, -25.8], "PBE0-D3(BJ)": [-38.0, -30.1, -24.5], "r²SCAN-D4": [-39.4, -31.3, -25.6], "ωB97M(2)": [-39.8, -31.6, -25.8], "CCSD(T)": [-40.2, -31.9, -26.1]}}}}, "simulated_growth": {"about": "Simulated every 25 °C. Growth is the metal's atoms a nm² in the last cycle, and counts from 0.15. It's unlimited, as in chemical vapour deposition, if it's over 30 or if a dose of the precursor by itself still deposits over a quarter as much after 200 to 1,900 s of it, on the shared steps, which lack any traps or routes that this cycle's add. That deposit may then still be changing, by tenfold or more. What one reactant deposits otherwise is named at about that share, and etching is a net loss of the metal. Such rates assume an endless supply of gas. Self-limited growth needn't be saturated, since the cycle may clear the residues that stop a reactant by itself. A window is where growth is self-limited, the metal's share of the deposit is within 9 at.% of the film's, the precursor doesn't go on depositing with its residues, and no foreign solid is named. One is named only if it's favoured at the end of every dose (in unlimited growth, of the precursor's), among the elements and the incomplete set of compounds, nearly all binary, that were calculated. The face also has to hold over one atom a nm² of each of its foreign elements, even if only in whole ligands, so a solid may be favoured within a window too. Of several, the one that gains most for each of its atoms is named, though another may be more stable. Where the cycles swing, and no solid passes that test in all of them, one that passes it in over half of them is named. All four functionals put every checked deposition from a halide, a carbonyl or RuO4 too far uphill, by about half of its enthalpy's mean size, so a lack of growth, or etching, may be false even where they agree.", "doubt": "The precursor's carbon has no sink in the model's main runs, so any that stays shuts the face, and limits the growth by assumption. A lack of deposition by the precursor alone, or a window's upper end, is therefore no sign that it's stable. In the other limit, if its carbon can also become graphite with no barrier, which may be too easy, the precursor alone first goes on depositing at 300 °C in rev-vdW-DF2. Only bare C atoms and chains become graphite, so any other fragments can jam the face, and delay that by over 100 K. IrO2 or IrO3 leaves as fast as its vapour pressure in the model allows at 325 to 650 °C in rev-vdW-DF2; 500 to 650 °C in r²SCAN+rVV10; 350 to 650 °C in optB88-vdW. That rate is an upper bound, and the pressure can be several powers of ten off, so any etching, onset or end of growth there is unsure. At 200 °C in r²SCAN+rVV10 the cycles don't settle, but swing, and their mean is given. Such swings need the model's uniform layer, and may not be real. Up to 400 °C the film is etched as IrO3 in only some functionals (375 to 400 °C in rev-vdW-DF2; 400 °C in optB88-vdW; 50 to 400 °C in RPBE), so that may be their error. At 50 °C that gas's vapour pressure is about 1e-21 Pa in rev-vdW-DF2, 1e-30 Pa in r²SCAN+rVV10, 1e-22 Pa in optB88-vdW and 1e2 Pa in RPBE.", "rev-vdW-DF2": {"outcomes": {"50 to 350 °C": "self-limited growth", "375 to 650 °C": "etching"}, "°C": [100, 150, 200, 250, 300, 350, 400], "Ir in a cycle": [1.5, 2.5, 2.4, 1.9, 1.7, 1.2, -5.3], "Ir from the precursor alone, with no sink for its carbon": [0, 0, 0, 0, 0, 0, 0], "Ir from the precursor alone, if its residues can form solids, and its carbon graphite, with no barrier": [0, 0, 0, 0, 0.44, 5.4, 28], "C left in broken ligands by its first dose": [19, 18, 18, 17, 17, 17, 16]}, "r²SCAN+rVV10": {"outcomes": {"50 to 150 °C": "no growth of Ir", "175 to 550 °C": "self-limited growth", "575 to 650 °C": "etching"}, "°C": [100, 150, 200, 250, 300, 350, 400], "Ir in a cycle": [0, 0, 2.0, 3.2, 2.6, 2.2, 1.8], "Ir from the precursor alone, with no sink for its carbon": [0, 0, 0, 0, 0, 0, 0], "Ir from the precursor alone, if its residues can form solids, and its carbon graphite, with no barrier": [0, 0, 0, 0, 0, 0.49, 9.8], "still_changing_in_the_last_cycle": "50 to 75 °C", "earlier_cycles_that_did_grow_where_the_last_doesn't,_if_ten_or_more": {"50 °C": 65, "75 °C": 86}, "where_the_layer_swings_from_cycle_to_cycle_so_that_the_last_ones'_mean_is_given": "200 °C", "C left in broken ligands by its first dose": [24, 24, 24, 22, 18, 18, 18], "at_150_°C_where_the_cycles_give_no_growth": {"left_on_each_nm2": {"H*": 13, "CHCCHCHCCH2C*": 3.1, "CCH2CCHCHCC*": 0.31}, "most_limiting_step": "(EtCp)* + H* → EtCpH*, in the dose and purge of H2. Its barrier on the bare face is 1.12 eV. Made ten times faster both ways, it raises the growth a few cycles later from 0.00025 to 0.0011, the most of 32 tried that pile up no residue. Over the last 20 of 200 more cycles the mean growth is 0.0011 with that haste, and 0.00025 without."}}, "optB88-vdW": {"outcomes": {"50 to 375 °C": "self-limited growth", "400 to 650 °C": "etching"}, "°C": [100, 150, 200, 250, 300, 350, 400], "Ir in a cycle": [1.0, 2.5, 2.4, 2.4, 2.2, 1.8, -0.6], "Ir from the precursor alone, with no sink for its carbon": [0, 0, 0, 0, 0, 0, 0], "Ir from the precursor alone, if its residues can form solids, and its carbon graphite, with no barrier": [0, 0, 0, 0, 1.2, 6.7, 44], "C left in broken ligands by its first dose": [18, 18, 17, 17, 17, 17, 16]}, "RPBE": {"outcomes": {"50 to 650 °C": "etching"}, "°C": [100, 150, 200, 250, 300, 350, 400], "Ir in a cycle": [-20000, -13000000, -12000000, -10000000, -8800000, -7600000, -6500000], "Ir from the precursor alone, with no sink for its carbon": [0, 0, 0, 0, 0, 0, 0], "Ir from the precursor alone, if its residues can form solids, and its carbon graphite, with no barrier": [0, 0, 0, 0, 0, 0, 0], "C left in broken ligands by its first dose": [0, 0, 0, 0, 0, 0, 0]}, "rev-vdW-DF2, if every adsorbate crowds every other": {"50 to 150 °C": "self-limited growth", "175 to 225 °C": "self-limited growth, with solid C favoured", "250 to 350 °C": "self-limited growth", "375 to 650 °C": "etching"}}, "one_simulated_cycle": {"about": "Cycle 9 of rev-vdW-DF2's simulation at 200 °C, on each nm². Only the largest amounts are given.", "doses": [{"dose": "Ir(EtCp)(chd)", "gases_given_off_less_taken_up": {"H2(g)": 8.6, "Ir(EtCp)(chd)(g)": -2.4, "C6H6(g)": 2.1}, "left_after_its_purge": {"CHCCHCHC*": 1.3, "CCHCHC*": 0.78, "CCHCHCC*": 0.55, "CHC*": 0.32, "CCH2CCHCHCC*": 0.31, "cyclo[CCCHCHCHCH]*": 0.2}}, {"dose": "O2", "gases_given_off_less_taken_up": {"O2(g)": -27, "CO2(g)": 18, "H2O(g)": 5.0}, "left_after_its_purge": {"O*": 13}}, {"dose": "H2", "gases_given_off_less_taken_up": {"H2(g)": -14, "H2O(g)": 13}, "left_after_its_purge": {"H*": 0.081}}]}, "simulated_window_up_to_400_°C": {"rev-vdW-DF2": "50 to 350 °C", "r²SCAN+rVV10": "175 to 400 °C", "optB88-vdW": "50 to 375 °C", "RPBE": "none", "agreement": "The functionals disagree on whether there is one.", "rev-vdW-DF2, if every adsorbate crowds every other": "50 to 150 and 250 to 350 °C", "rev-vdW-DF2, if the steps whose tops weren't found have no barrier": "50 to 350 °C", "what the precursor's own deposition leaves of each window if its carbon can also become graphite with no barrier": {"rev-vdW-DF2": "50 to 275 °C", "r²SCAN+rVV10": "175 to 350 °C", "optB88-vdW": "50 to 275 °C"}, "caveat": "Within rev-vdW-DF2's window, a long dose of the precursor by itself favours solid C. It might go on decomposing on that solid, which the model can't show, so a real window may end far lower.", "solids_within_a_cycle": "At 200 °C rev-vdW-DF2 favours solid C after Ir(EtCp)(chd), by 0.35 eV an atom; and IrO2 after O2, by 0.51 eV an atom. The model keeps such atoms on top, for another dose to remove, so a real film may be less pure, or that solid."}}